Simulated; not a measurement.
{"series": "N going under ZrSi₂(021)", "what_changes": "the coverage", "about": "These values are gathered from the members' own records, and the series may have further members that aren't given here. A pair of members is compared in the methods that have both. The methods disagree on it if two put it in opposite orders, each by more than any stated margin, and it's otherwise too close to tell if one is within that margin. Signs are counted likewise. A percentage is null where the mean size is within the margin. Agreement between methods doesn't show that they're right.", "quantities": [{"quantity": "the shallow state's energy over that on the face, in eV", "methods_and_checks": ["Plane-wave PAW DFT in VASP 6.6.1, with its usual datasets at 450 eV. rev-vdW-DF2 made the structures, from the proposals of the learned potential PET-MAD. RPBE, BEEF-vdW and r²SCAN+rVV10 are single points on those, with all lengths scaled to each one's own lattice. The face is an ideal one, in a small cell with no other defect, and energies are electronic unless they say otherwise. The shallow zone is the first 2 to 3 Å under the face, and the deep one the next as many. The values are for one atom going under, while any others stay on the face. Our check against measurements, mostly quoted ones, had only lone atoms in pure metals, with no halogen and only two on a lattice site. It added the interstitials' zero-point energies. For the deepest H's energy against the enthalpy of solution in the bulk, in 14 cases (H), rev-vdW-DF2 was off by a mean 0.11 eV (24% of their mean size), and by 21% in the changes between them, which met our mark. The first figure is 42% in RPBE, 52% in BEEF-vdW and 23% in r²SCAN+rVV10. For the face's state against the deepest, beside the enthalpy of segregation, in 15 cases (C, S, Si and H), rev-vdW-DF2 was off by a mean 0.29 eV (23% of their mean size), and by 56% in the changes between them, which missed our mark. The first figure is 25% in RPBE, 25% in BEEF-vdW and 30% in r²SCAN+rVV10. Those on a lattice site were off by 0.70 eV (50%) and 0.75 eV (79%), against measurements that we had marked beforehand as weak. For the barriers against measured ones, most of which are of diffusion in the bulk and were set beside the inner hop's, in 15 cases (C, H, N and O), rev-vdW-DF2 was off by a mean 0.24 eV (18% of their mean size), and by 34% in the changes between them, which missed our mark. The first figure is 17% in RPBE, 19% in BEEF-vdW and 19% in r²SCAN+rVV10."], "members": [{"member": "1.6 on each nm²", "note": "The shallow state has one of the film's atoms 1.4 Å off its site, so its energy includes that rearrangement.", "rev-vdW-DF2": 1.09, "RPBE": 1.15, "BEEF-vdW": 1.09, "r²SCAN+rVV10": 1.21}, {"member": "4.9 on each nm²", "note": "The top before the deep state may be too high, as another route couldn't be settled in DFT. Its proposed saddle didn't converge.", "rev-vdW-DF2": 0.13, "RPBE": 0.18, "BEEF-vdW": 0.2, "r²SCAN+rVV10": 0.21}, {"member": "9.8 on each nm²", "note": "The layer has rebuilt the face, with one of the film's atoms 1.2 Å off its clean site. The film's sites are counted from that form, and other such forms may be lower. The shallow state isn't the lowest that was found. A structure with one of the layer's guests under the face lies 0.37 eV lower, in rev-vdW-DF2 on the structures' mesh, and such structures weren't sought for themselves.", "rev-vdW-DF2": 0.1, "RPBE": 0.24, "BEEF-vdW": 0.21, "r²SCAN+rVV10": 0.19}], "agreement": {"margin": 0.05, "all methods": {"on_each_member's_sign": {"agree": 3, "disagree": 0}, "on_each_pair's_order": {"agree": 2, "disagree": 0, "too_close_to_tell": 1}}, "RPBE against rev-vdW-DF2": {"on_each_member's_sign": {"agree": 3, "disagree": 0}, "on_each_pair's_order": {"agree": 2, "disagree": 0, "too_close_to_tell": 1}, "mean_difference": 0.0833, "mean_absolute_difference_as_percent_of_the_mean_size": 18.9, "mean_absolute_difference_in_changes_between_members_as_percent_of_their_mean_size": 9.1}, "BEEF-vdW against rev-vdW-DF2": {"on_each_member's_sign": {"agree": 3, "disagree": 0}, "on_each_pair's_order": {"agree": 2, "disagree": 0, "too_close_to_tell": 1}, "mean_difference": 0.06, "mean_absolute_difference_as_percent_of_the_mean_size": 13.6, "mean_absolute_difference_in_changes_between_members_as_percent_of_their_mean_size": 11.1}, "r²SCAN+rVV10 against rev-vdW-DF2": {"on_each_member's_sign": {"agree": 3, "disagree": 0}, "on_each_pair's_order": {"agree": 2, "disagree": 0, "too_close_to_tell": 1}, "mean_difference": 0.0967, "mean_absolute_difference_as_percent_of_the_mean_size": 22.0, "mean_absolute_difference_in_changes_between_members_as_percent_of_their_mean_size": 4.0}}}, {"quantity": "the deep state's energy over that on the face, in eV", "methods_and_checks": ["Plane-wave PAW DFT in VASP 6.6.1, with its usual datasets at 450 eV. rev-vdW-DF2 made the structures, from the proposals of the learned potential PET-MAD. RPBE, BEEF-vdW and r²SCAN+rVV10 are single points on those, with all lengths scaled to each one's own lattice. The face is an ideal one, in a small cell with no other defect, and energies are electronic unless they say otherwise. The shallow zone is the first 2 to 3 Å under the face, and the deep one the next as many. The values are for one atom going under, while any others stay on the face. Our check against measurements, mostly quoted ones, had only lone atoms in pure metals, with no halogen and only two on a lattice site. It added the interstitials' zero-point energies. For the deepest H's energy against the enthalpy of solution in the bulk, in 14 cases (H), rev-vdW-DF2 was off by a mean 0.11 eV (24% of their mean size), and by 21% in the changes between them, which met our mark. The first figure is 42% in RPBE, 52% in BEEF-vdW and 23% in r²SCAN+rVV10. For the face's state against the deepest, beside the enthalpy of segregation, in 15 cases (C, S, Si and H), rev-vdW-DF2 was off by a mean 0.29 eV (23% of their mean size), and by 56% in the changes between them, which missed our mark. The first figure is 25% in RPBE, 25% in BEEF-vdW and 30% in r²SCAN+rVV10. Those on a lattice site were off by 0.70 eV (50%) and 0.75 eV (79%), against measurements that we had marked beforehand as weak. For the barriers against measured ones, most of which are of diffusion in the bulk and were set beside the inner hop's, in 15 cases (C, H, N and O), rev-vdW-DF2 was off by a mean 0.24 eV (18% of their mean size), and by 34% in the changes between them, which missed our mark. The first figure is 17% in RPBE, 19% in BEEF-vdW and 19% in r²SCAN+rVV10."], "members": [{"member": "1.6 on each nm²", "note": "The shallow state has one of the film's atoms 1.4 Å off its site, so its energy includes that rearrangement.", "rev-vdW-DF2": 2.16, "RPBE": 2.2, "BEEF-vdW": 2.27, "r²SCAN+rVV10": 2.25}, {"member": "4.9 on each nm²", "note": "The top before the deep state may be too high, as another route couldn't be settled in DFT. Its proposed saddle didn't converge.", "rev-vdW-DF2": 1.97, "RPBE": 2.0, "BEEF-vdW": 2.08, "r²SCAN+rVV10": 2.12}, {"member": "9.8 on each nm²", "note": "The layer has rebuilt the face, with one of the film's atoms 1.2 Å off its clean site. The film's sites are counted from that form, and other such forms may be lower. The shallow state isn't the lowest that was found. A structure with one of the layer's guests under the face lies 0.37 eV lower, in rev-vdW-DF2 on the structures' mesh, and such structures weren't sought for themselves.", "rev-vdW-DF2": 1.79, "RPBE": 1.98, "BEEF-vdW": 2.06, "r²SCAN+rVV10": 2.06}], "agreement": {"margin": 0.05, "all methods": {"on_each_member's_sign": {"agree": 3, "disagree": 0}, "on_each_pair's_order": {"agree": 2, "disagree": 0, "too_close_to_tell": 1}}, "RPBE against rev-vdW-DF2": {"on_each_member's_sign": {"agree": 3, "disagree": 0}, "on_each_pair's_order": {"agree": 2, "disagree": 0, "too_close_to_tell": 1}, "mean_difference": 0.0867, "mean_absolute_difference_as_percent_of_the_mean_size": 4.4, "mean_absolute_difference_in_changes_between_members_as_percent_of_their_mean_size": 43.2}, "BEEF-vdW against rev-vdW-DF2": {"on_each_member's_sign": {"agree": 3, "disagree": 0}, "on_each_pair's_order": {"agree": 2, "disagree": 0, "too_close_to_tell": 1}, "mean_difference": 0.163, "mean_absolute_difference_as_percent_of_the_mean_size": 8.3, "mean_absolute_difference_in_changes_between_members_as_percent_of_their_mean_size": 43.2}, "r²SCAN+rVV10 against rev-vdW-DF2": {"on_each_member's_sign": {"agree": 3, "disagree": 0}, "on_each_pair's_order": {"agree": 3, "disagree": 0}, "mean_difference": 0.17, "mean_absolute_difference_as_percent_of_the_mean_size": 8.6, "mean_absolute_difference_in_changes_between_members_as_percent_of_their_mean_size": 48.6}}}, {"quantity": "the barrier from the face to the shallow state, in eV", "methods_and_checks": ["Plane-wave PAW DFT in VASP 6.6.1, with its usual datasets at 450 eV. rev-vdW-DF2 made the structures, from the proposals of the learned potential PET-MAD. RPBE, BEEF-vdW and r²SCAN+rVV10 are single points on those, with all lengths scaled to each one's own lattice. The face is an ideal one, in a small cell with no other defect, and energies are electronic unless they say otherwise. The shallow zone is the first 2 to 3 Å under the face, and the deep one the next as many. The values are for one atom going under, while any others stay on the face. Our check against measurements, mostly quoted ones, had only lone atoms in pure metals, with no halogen and only two on a lattice site. It added the interstitials' zero-point energies. For the deepest H's energy against the enthalpy of solution in the bulk, in 14 cases (H), rev-vdW-DF2 was off by a mean 0.11 eV (24% of their mean size), and by 21% in the changes between them, which met our mark. The first figure is 42% in RPBE, 52% in BEEF-vdW and 23% in r²SCAN+rVV10. For the face's state against the deepest, beside the enthalpy of segregation, in 15 cases (C, S, Si and H), rev-vdW-DF2 was off by a mean 0.29 eV (23% of their mean size), and by 56% in the changes between them, which missed our mark. The first figure is 25% in RPBE, 25% in BEEF-vdW and 30% in r²SCAN+rVV10. Those on a lattice site were off by 0.70 eV (50%) and 0.75 eV (79%), against measurements that we had marked beforehand as weak. For the barriers against measured ones, most of which are of diffusion in the bulk and were set beside the inner hop's, in 15 cases (C, H, N and O), rev-vdW-DF2 was off by a mean 0.24 eV (18% of their mean size), and by 34% in the changes between them, which missed our mark. The first figure is 17% in RPBE, 19% in BEEF-vdW and 19% in r²SCAN+rVV10."], "members": [{"member": "1.6 on each nm²", "note": "The shallow state has one of the film's atoms 1.4 Å off its site, so its energy includes that rearrangement.", "rev-vdW-DF2": 1.46, "RPBE": 1.4, "BEEF-vdW": 1.42, "r²SCAN+rVV10": 1.62}, {"member": "9.8 on each nm²", "note": "The layer has rebuilt the face, with one of the film's atoms 1.2 Å off its clean site. The film's sites are counted from that form, and other such forms may be lower. The shallow state isn't the lowest that was found. A structure with one of the layer's guests under the face lies 0.37 eV lower, in rev-vdW-DF2 on the structures' mesh, and such structures weren't sought for themselves.", "rev-vdW-DF2": 0.45, "RPBE": 0.51, "BEEF-vdW": 0.5, "r²SCAN+rVV10": 0.56}], "agreement": {"margin": 0.05, "all methods": {"on_each_member's_sign": {"agree": 2, "disagree": 0}, "on_each_pair's_order": {"agree": 1, "disagree": 0}}, "RPBE against rev-vdW-DF2": {"on_each_member's_sign": {"agree": 2, "disagree": 0}, "on_each_pair's_order": {"agree": 1, "disagree": 0}, "mean_difference": 0.0, "mean_absolute_difference_as_percent_of_the_mean_size": 6.3, "mean_absolute_difference_in_changes_between_members_as_percent_of_their_mean_size": 11.9}, "BEEF-vdW against rev-vdW-DF2": {"on_each_member's_sign": {"agree": 2, "disagree": 0}, "on_each_pair's_order": {"agree": 1, "disagree": 0}, "mean_difference": 0.005, "mean_absolute_difference_as_percent_of_the_mean_size": 4.7, "mean_absolute_difference_in_changes_between_members_as_percent_of_their_mean_size": 8.9}, "r²SCAN+rVV10 against rev-vdW-DF2": {"on_each_member's_sign": {"agree": 2, "disagree": 0}, "on_each_pair's_order": {"agree": 1, "disagree": 0}, "mean_difference": 0.135, "mean_absolute_difference_as_percent_of_the_mean_size": 14.1, "mean_absolute_difference_in_changes_between_members_as_percent_of_their_mean_size": 5.0}}}, {"quantity": "the barrier from the shallow state to the deep state, in eV", "methods_and_checks": ["Plane-wave PAW DFT in VASP 6.6.1, with its usual datasets at 450 eV. rev-vdW-DF2 made the structures, from the proposals of the learned potential PET-MAD. RPBE, BEEF-vdW and r²SCAN+rVV10 are single points on those, with all lengths scaled to each one's own lattice. The face is an ideal one, in a small cell with no other defect, and energies are electronic unless they say otherwise. The shallow zone is the first 2 to 3 Å under the face, and the deep one the next as many. The values are for one atom going under, while any others stay on the face. Our check against measurements, mostly quoted ones, had only lone atoms in pure metals, with no halogen and only two on a lattice site. It added the interstitials' zero-point energies. For the deepest H's energy against the enthalpy of solution in the bulk, in 14 cases (H), rev-vdW-DF2 was off by a mean 0.11 eV (24% of their mean size), and by 21% in the changes between them, which met our mark. The first figure is 42% in RPBE, 52% in BEEF-vdW and 23% in r²SCAN+rVV10. For the face's state against the deepest, beside the enthalpy of segregation, in 15 cases (C, S, Si and H), rev-vdW-DF2 was off by a mean 0.29 eV (23% of their mean size), and by 56% in the changes between them, which missed our mark. The first figure is 25% in RPBE, 25% in BEEF-vdW and 30% in r²SCAN+rVV10. Those on a lattice site were off by 0.70 eV (50%) and 0.75 eV (79%), against measurements that we had marked beforehand as weak. For the barriers against measured ones, most of which are of diffusion in the bulk and were set beside the inner hop's, in 15 cases (C, H, N and O), rev-vdW-DF2 was off by a mean 0.24 eV (18% of their mean size), and by 34% in the changes between them, which missed our mark. The first figure is 17% in RPBE, 19% in BEEF-vdW and 19% in r²SCAN+rVV10."], "members": [{"member": "4.9 on each nm²", "note": "The top before the deep state may be too high, as another route couldn't be settled in DFT. Its proposed saddle didn't converge.", "rev-vdW-DF2": 2.38, "RPBE": 2.34, "BEEF-vdW": 2.37, "r²SCAN+rVV10": 2.5}, {"member": "9.8 on each nm²", "note": "The layer has rebuilt the face, with one of the film's atoms 1.2 Å off its clean site. The film's sites are counted from that form, and other such forms may be lower. The shallow state isn't the lowest that was found. A structure with one of the layer's guests under the face lies 0.37 eV lower, in rev-vdW-DF2 on the structures' mesh, and such structures weren't sought for themselves.", "rev-vdW-DF2": 2.21, "RPBE": 2.25, "BEEF-vdW": 2.37, "r²SCAN+rVV10": 2.48}], "agreement": {"margin": 0.05, "all methods": {"on_each_member's_sign": {"agree": 2, "disagree": 0}, "on_each_pair's_order": {"agree": 0, "disagree": 0, "too_close_to_tell": 1}}, "RPBE against rev-vdW-DF2": {"on_each_member's_sign": {"agree": 2, "disagree": 0}, "on_each_pair's_order": {"agree": 1, "disagree": 0}, "mean_difference": 0.0, "mean_absolute_difference_as_percent_of_the_mean_size": 1.7, "mean_absolute_difference_in_changes_between_members_as_percent_of_their_mean_size": 47.1}, "BEEF-vdW against rev-vdW-DF2": {"on_each_member's_sign": {"agree": 2, "disagree": 0}, "on_each_pair's_order": {"agree": 0, "disagree": 0, "too_close_to_tell": 1}, "mean_difference": 0.075, "mean_absolute_difference_as_percent_of_the_mean_size": 3.7, "mean_absolute_difference_in_changes_between_members_as_percent_of_their_mean_size": 100.0}, "r²SCAN+rVV10 against rev-vdW-DF2": {"on_each_member's_sign": {"agree": 2, "disagree": 0}, "on_each_pair's_order": {"agree": 0, "disagree": 0, "too_close_to_tell": 1}, "mean_difference": 0.195, "mean_absolute_difference_as_percent_of_the_mean_size": 8.5, "mean_absolute_difference_in_changes_between_members_as_percent_of_their_mean_size": 88.2}}}]}